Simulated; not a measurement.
{"property": "XPS core-level shifts at a defect", "host": "β-Ga₂O₃", "formula": "Ga2O3", "space_group": "C2/m", "defect": "In on a site of Ga next to Li on a site of Ga", "symbol": "In_Ga–Li_Ga(-2)", "charge": -2, "series": ["Core-level shifts of In in β-Ga₂O₃", "Core-level shifts of Li in β-Ga₂O₃", "Core-level shifts of the host's atoms around a guest on a site of Ga next to Li on a site of Ga in β-Ga₂O₃"], "method": "Every value is calculated by DFT, and not measured, in the plane-wave PAW program VASP 6.6.1. The cell has 170 sites, on a lattice from r²SCAN in our DFT code, with one mean-value k-point, a cutoff of 410 eV, a finer grid for the density than usual and the PAW files Ga_d_GW, In_d, Li_GW and O. The start is the lowest state of this charge in an earlier search of many sites, shapes and spins, in r²SCAN and HSE06. Its relaxation is in the meta-GGA r²SCAN, as a closed shell. That state's bonds, charges and core levels are used to choose at most three atoms, within 5.5 Å of the defect. On that structure, r²SCAN, the screened hybrid HSE06 and the GGA PBEsol give each one's binding energy as the difference of two total energies (ΔSCF), without and with a whole core hole. Its electron leaves the cell, the valence electrons relax, and the atoms and the other core electrons are held. The hole has no spin, and there is no spin–orbit coupling. Such an energy holds a constant of the PAW file, so only its shift is given, from a reference in the same supercell. Our own code aligns each cell with the perfect one by its far atoms' core levels, and takes out the potential of a charged defect's images, as Kumagai and Oba's point charges (Phys. Rev. B 89, 195205) in the crystal's calculated static permittivity. Bader charges are from critic2, with the smooth valence density summed in the whole density's basins, so they can differ from all-electron ones. The warm-ups start from neutral atoms' density, which in a charged cell draws a harmless warning from VASP's mixer (BRMIX).", "definitions": "A positive shift is to a higher binding energy. It's that between two peaks of one sample, with one Fermi level, in the limit of few defects. A defect that moves the Fermi level also moves all the peaks together, which isn't counted. A charged defect's own potential is counted, with no screening by free carriers or by a nearby defect of the other sign. The initial-state part is from the Kohn–Sham core level in the ground state, and the screening part is the rest, which is negative where the electrons screen the hole better than at the reference. The final state is the one that an SCF with a closed shell reached, and there are no satellites, widths or intensities. Few atoms lie beside a dilute defect, so a shift doesn't show that its peak could be seen. A small v is a vacancy.", "lab_check": "This method missed its lab check, whose mark was a mean miss of 25%. On 36 shifts of a host's atom with one or two known bonds changed, r²SCAN's mean miss was 0.63 eV, or 56% of the measured shifts' mean size (59% in HSE06 and 52% in PBEsol). Of the 34 that were measured at 0.3 eV or more, it gave 33 the right sign and 1 almost no shift, but it gave the smaller shift of Si–H in silicon the wrong sign. All are lines of O, C, Si, Ge or As, so no metal's line was checked, and none was measured at a lone defect in a bulk crystal. They are of the same bond at a surface, at an interface or in a film, where its strain, screening and charge differ. Our shift was too large in 13 of the 14 where our defect was charged (mostly O–H), and too small in 15 of the 22 where it was neutral. On 6 shifts between two forms of a guest, mostly in heavily doped or implanted samples, r²SCAN's mean miss was 2.55 eV (89%), with every sign right. Most of that miss is from two shifts in SiO₂ between forms of opposite charge, which it made about 2.5 times too large.", "known_error": "In our tests in r²SCAN, a cell about twice as large moved 35 shifts at 16 charged defects by a mean 0.02 eV (1.5% of their mean size) and at most 0.08, and 12 shifts at 6 neutral ones by a mean 0.04 eV (6%) and at most 0.15, at a deep defect in silicon. A cutoff of 600 eV with harder PAW files for the light elements moved 20 shifts by a mean 0.01 eV (0.7%). Like atoms' core levels in the perfect cells differ by up to 0.04 eV, and mostly by under 0.01, so a shift of under 0.1 eV means little. Searching 61 defects again, with three times the random moves, found a lower state at 7 of their 183 stable charges (4%).", "lines": [{"line": "In 3d", "atom": "In1", "which": "the defect's own In", "neighbours_in_r²SCAN": "6 O at 2.10 to 2.22 Å", "Bader_charge_in_r²SCAN_e": 1.97, "against": "the line of In_Ga(0) in the same crystal", "shift_eV": {"r²SCAN": -0.91, "HSE06": -0.93, "PBEsol": -0.87}, "agreement_between_methods": "The three methods agree on the sign. They span 0.06 eV, or 7% of their mean size.", "parts_in_r²SCAN_eV": {"initial_state": -0.92, "screening": 0.01}, "alignment_and_images_included_in_r²SCAN_eV": -0.68, "reference_sites_in_r²SCAN": [{"neighbours": "6 O at 2.07 to 2.20 Å", "Bader_charge_e": 1.97}]}, {"line": "Li 1s", "atom": "Li2", "which": "the defect's own Li", "neighbours_in_r²SCAN": "6 O at 1.97 to 2.29 Å", "Bader_charge_in_r²SCAN_e": 0.87, "against": "the line of Li_Ga(-2) in the same crystal", "shift_eV": {"r²SCAN": 0.02, "HSE06": 0.02, "PBEsol": 0.02}, "agreement_between_methods": "The three methods agree that it's within 0.1 eV of zero. They span 0.00 eV.", "parts_in_r²SCAN_eV": {"initial_state": 0.02, "screening": 0.0}, "alignment_and_images_included_in_r²SCAN_eV": 0.08, "reference_sites_in_r²SCAN": [{"neighbours": "6 O at 1.98 to 2.26 Å", "Bader_charge_e": 0.87}]}, {"line": "O 1s", "atom": "O7", "which": "the O whose bonds the defect changes most, or one of several such, which is on or near a site of its own, 2.1 Å from the nearest part of the defect", "neighbours_in_r²SCAN": "2 Ga at 1.81 to 1.97 Å, 1 Li at 2.10 Å and 1 In at 2.13 Å", "Bader_charge_in_r²SCAN_e": -1.31, "against": "the line of O on the same kind of site in the perfect crystal", "shift_eV": {"r²SCAN": -1.38, "HSE06": -1.4, "PBEsol": -1.33}, "shift_from_the_mean_line_of_all_its_sites_eV": {"r²SCAN": -1.28, "HSE06": -1.3, "PBEsol": -1.22}, "agreement_between_methods": "The three methods agree on the sign. They span 0.07 eV, or 5% of their mean size.", "parts_in_r²SCAN_eV": {"initial_state": -1.52, "screening": 0.14}, "alignment_and_images_included_in_r²SCAN_eV": -0.6, "reference_sites_in_r²SCAN": [{"is_this_atom's": true, "share": 0.33, "neighbours": "4 Ga at 1.87 to 2.08 Å", "Bader_charge_e": -1.31, "shift_from_the_mean_eV": 0.1}, {"share": 0.33, "neighbours": "3 Ga at 1.84 to 1.94 Å", "Bader_charge_e": -1.3, "shift_from_the_mean_eV": 0.12}, {"share": 0.33, "neighbours": "3 Ga at 1.84 to 1.94 Å", "Bader_charge_e": -1.3, "shift_from_the_mean_eV": -0.22}]}], "structure_in_r²SCAN": {"shape": "One In lies on a 6-fold site of Ga, with 6 O at 2.10 to 2.22 Å. One Li lies on a 6-fold site of Ga, with 6 O at 1.97 to 2.29 Å. Those two atoms are 3.13 Å apart. The site of Ga that holds In is of kind 2 of 2, which has 6 O at 1.94 to 2.07 Å in the perfect crystal. The site of Ga that holds Li is of kind 2 of 2, which has 6 O at 1.94 to 2.07 Å in the perfect crystal.", "largest_force_eV_per_Å": 0.03, "triplet_above_the_closed_shell_at_this_structure_and_k_point_eV": 3.44, "nearest_and_most_shifted_atoms": {"columns": "atom, x, y and z (Å from the defect's middle), Bader charge (e), and initial-state shift (eV; Ga 2p, In 3d, Li 1s and O 1s) from its own site in the perfect crystal, or for one of the defect's own atoms from its reference", "rows": ["In1 -0.831 -0.753 -1.090 +1.97 -0.92", "Li2 0.831 0.754 1.090 +0.87 +0.02", "O3 2.782 0.740 1.360 -1.29 -1.63", "O4 0.372 2.373 2.202 -1.31 -1.69", "O5 0.348 -0.894 2.199 -1.31 -1.64", "O6 1.137 -0.942 -0.394 -1.31 -1.51", "O7 -1.094 0.873 0.256 -1.31 -1.52", "O8 -2.898 -0.791 -1.491 -1.30 -0.75", "O9 -0.422 0.895 -2.354 -1.30 -0.84", "O10 -0.488 -2.450 -2.330 -1.30 -0.79", "O11 -1.044 -2.443 0.333 -1.31 -0.80", "O12 1.010 2.428 -0.467 -1.31 -1.44", "Ga13 0.853 3.720 0.999 +1.99 -0.98", "Ga14 0.875 -2.265 1.033 +1.99 -1.00", "Ga15 -0.839 2.301 -1.070 +2.00 -0.99", "Ga16 -0.871 -3.865 -1.087 +2.00 -0.61"]}, "references": {"In_Ga(0)": "One In lies on a 6-fold site of Ga, with 6 O at 2.07 to 2.20 Å. The site of Ga that holds In is of kind 2 of 2, which has 6 O at 1.94 to 2.07 Å in the perfect crystal.", "Li_Ga(-2)": "One Li lies on a 6-fold site of Ga, with 6 O at 1.98 to 2.26 Å. The site of Ga that holds Li is of kind 2 of 2, which has 6 O at 1.94 to 2.07 Å in the perfect crystal."}, "primitive_cell_Å": ["0.0000 3.0398 0.0000", "-1.3888 0.0000 5.6410", "6.1283 -1.5199 0.0022"], "supercell_matrix": [[-2, -2, -1], [-4, 1, 0], [1, -1, -2]], "nearest_image_Å": 12.6}, "run_times": ["r²SCAN relaxation in VASP, with core levels and a triplet's single point, 3 runs (170 atoms): 1,354 to 1,922 s each on 16 vCPUs (AMD EPYC, Intel Xeon).", "r²SCAN relaxation of the perfect cell in VASP, with core levels (170 atoms): 1,010 s on 16 vCPUs (AMD EPYC).", "r²SCAN single point in VASP, and its Bader charges in critic2, 4 runs (170 atoms): 614 to 881 s each on 16 vCPUs (AMD EPYC).", "r²SCAN single points without a core hole and with each, in VASP, from a semilocal warm-up, 4 runs (170 atoms): 1,236 to 4,742 s each on 16 vCPUs (AMD EPYC).", "HSE06 single point without a core hole, in VASP, from a semilocal warm-up, 4 runs (170 atoms): 1,888 to 2,979 s each on 16 vCPUs (AMD EPYC, Intel Xeon).", "HSE06 single point with a core hole, in VASP, from a semilocal warm-up, 8 runs (170 atoms): 2,176 to 3,437 s each on 16 vCPUs (AMD EPYC, Intel Xeon).", "PBEsol single points without a core hole and with each, in VASP, from a semilocal warm-up, 4 runs (170 atoms): 421 to 1,580 s each on 16 vCPUs (AMD EPYC).", "PBEsol single point without a core hole, in VASP, from a semilocal warm-up (170 atoms): 371 s on 16 vCPUs (AMD EPYC)."]}